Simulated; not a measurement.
{"formula": "Ni3Pt", "space_group": "Cmcm", "property": "relaxed structure and formation energy", "method": {"name": "r²SCAN", "program": "dft", "known_error": "On magnetic metals in our tests, it missed measured formation enthalpies by 0.08 eV per atom and volumes by 2% on average. Its competing phases and elements may have used any of our builds. Put on one zero, their energies agreed within 0.13 meV per atom in nine of ten, but about one magnetic run in fifty ended in another state."}, "notes": ["A learned potential took the relaxation's first steps, and DFT finished it. No distortion of lower symmetry was looked for, except any that an order of spins or orbitals brings, so the crystal may be unstable against one.", "The values with spin–orbit coupling rest on a further run, with no atom moved and the spins started along c. All the others leave it out.", "The hull is built from a list of measured and predicted phases of these elements, in the same method. Most of those were relaxed by a learned potential and then loosely by DFT, which in a few left the potential's cell as it was.", "In our tests the cohesive energies of 22 transition metals missed by 0.4 eV per atom on average, and a compound carries its elements' errors in proportion.", "The states at the Fermi level are averaged over about 0.1 eV.", "A label such as Ni1 counts that element's sites, in the structure's order.", "The formation energy is relative to ferromagnetic fcc Ni and fcc Pt.", "r²SCAN can give a metal moments that are too large, or that the real one lacks, and can choose the wrong order."], "values": {"formation_energy_eV_per_atom": -0.014, "energy_above_hull_meV_per_atom": 76, "cohesive_energy_eV_per_atom": 4.92, "band_gap_eV": 0.0, "states_at_fermi_level_per_eV_per_atom": 1.11, "unenhanced_sommerfeld_coefficient_mJ_per_K2_per_mol_of_atoms": 2.61, "density_g_per_cm3": 12.87, "volume_Å3_per_atom": 11.97, "magnetic_order": "ferromagnetic", "kind_of_order_is_decided_in_this_method": true, "net_moment_μB_per_formula_unit": 2.63, "formation_energy_with_spin_orbit_eV_per_atom": -0.013, "band_gap_with_spin_orbit_eV": 0.0, "states_at_fermi_level_with_spin_orbit_per_eV_per_atom": 1.15, "dimensions_of_bonding": 3, "is_polar": false, "nearest_neighbours_Å": {"Ni–Pt": 2.5, "Ni–Ni": 2.51}, "neighbours": {"Ni1": "10 Ni (4 at 2.54, 4 at 2.55 and 2 at 2.67 Å) and 2 Pt at 2.56 Å [anticuboctahedron]", "Ni2": "4 Pt (1 at 2.50, 2 at 2.56 and 1 at 2.59 Å) and 8 Ni at 2.51 to 2.65 Å [anticuboctahedron]", "Pt": "10 Ni (2 at 2.50, 6 at 2.56 and 2 at 2.59 Å) and 2 Pt at 2.70 Å [anticuboctahedron]"}, "lowest_mixture_of_other_formulas": [{"formula": "Ni4Pt", "space_group": "I4/m", "share_of_atoms": 0.5, "formation_energy_eV_per_atom": -0.066, "structure_is_from": "Alexandria"}, {"formula": "Ni7Pt3", "space_group": "C2/m", "share_of_atoms": 0.5, "formation_energy_eV_per_atom": -0.093, "structure_is_from": "Alexandria"}], "energy_above_that_mixture_meV_per_atom": 66}, "measured": ["Measured on Ni0.75Pt0.25 (alloy): saturation moment per atom 0.44 μB."], "structure": {"cell": {"a": 5.112, "b": 8.814, "c": 4.252}, "sites": [["Ni", "4c", 0, 0.0916, 0.25], ["Ni", "8g", 0.2451, 0.8401, 0.25], ["Pt", "4c", 0, 0.5941, 0.25]], "relaxed_in": "r²SCAN", "before_relaxation": {"source": "a calculated one from the Alexandria database", "space_group": "Cmcm", "cell": {"a": 5.172, "b": 8.945, "c": 4.27}, "sites": [["Ni", "4c", 0, 0.0865, 0.25], ["Ni", "8g", 0.2451, 0.8369, 0.25], ["Pt", "4c", 0, 0.5918, 0.25]]}}, "notes_on_the_results": {"notes": ["The crystal lies 76 meV per atom above another structure of this formula, one from the Materials Project in space group Pm-3m. That structure has a formation energy of −0.090 eV per atom and 11.9 Å³ per atom, and is listed with 4 atoms in its primitive cell. On its own mesh of k-points, that structure's gap is zero in r²SCAN. The Materials Project or the COD lists a sample in that space group."]}, "run_times": {"relaxation_and_ground_state": ["The learned potential PET-OMat, first guess at the structure, which DFT may not use (8 atoms): 10 s on 4 vCPUs (Intel Xeon).", "r²SCAN single point, 11 runs (8 atoms): from 12 s (504 k-points, light settings) to 35 s (504 k-points, spin-polarised, light settings) on 4 vCPUs (AMD EPYC), summing to 4.7 min.", "r²SCAN single point, 21 runs (spin-polarised): from 12 s (16 atoms, 252 k-points, light settings) to 58 s (16 atoms, 480 k-points) on 16 vCPUs (AMD EPYC), summing to 8.2 min.", "r²SCAN relaxation, 5 runs (spin-polarised): from 20 s (8 atoms, 360 k-points, 7 steps) to 31 s (16 atoms, 180 k-points, 6 steps) on 16 vCPUs (AMD EPYC), summing to 2.2 min.", "r²SCAN single point with band energies (8 atoms, 1,000 k-points, bands at 370 k-points, spin-polarised): 31 s on 16 vCPUs (AMD EPYC).", "r²SCAN single point with density of states (8 atoms, 216 k-points, 1,728-point k-mesh for the density of states, spin-polarised): 18 s on 16 vCPUs (AMD EPYC).", "r²SCAN+SOC single point with density of states (8 atoms, 216 k-points, 1,728-point k-mesh for the density of states): 47 s on 16 vCPUs (AMD EPYC).", "Together these used 3.5 vCPU-hours."]}}